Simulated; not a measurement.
{"material": "amorphous Si₆₀Al₂₁Ca₁₉ oxide", "family": "silicate glasses and oxynitrides", "design": {"base": "Si", "second": "Al", "second_percent": 21, "third": "Ca", "third_percent": 19, "fourth": null, "fourth_percent": 0, "nitrogen": 0}, "nominal_atomic_percent": {"Al": 7.76, "Ca": 7.02, "O": 63.03, "Si": 22.18}, "method": "One cell of this glass, which learned potentials quenched from the melt and DFT then relaxed. One cell's values scatter about the glass's. Springs kept the hot anions from pairing. So fast a quench leaves more disorder than a real glass has, and the composition may really crystallise or unmix. VASP then calculated the cells in r²SCAN+rVV10 at one k-point, without spin. A cell counts as relaxed if no force is over 0.15 eV/Å. A learned potential proposes how the ions follow a strain or a field, and directions in which it slides are pinned. That can leave one cell's modulus a fifth too high. The moduli are Voigt's averages, an upper bound. Neighbours are counted within 1.32 times the cation's usual distance to its three nearest anions, and their means are over the cations. The mean bond length averages each kind of bond's median. The formation energy is from the elements' crystals and molecules, whose runs had their own cutoff and k-meshes, with no correction. The electrons' responses are plain r²SCAN's. The spectrum is of independent electrons on a finer mesh, with the empty bands raised by HSE06's shift. Tauc's line is fitted where α is 30,000 to 200,000 per cm, and no gap is given where it ends well below the cells' lowest transitions. The index is at 633 nm, from ε∞ in a finite field, with that spectrum's dispersion.", "check_against_measurements": {"summary": "Against measurements on dense films and bulk glasses of oxides and oxynitrides, this method's mean error, and its root-mean-square error in a change, were: density 1% low and 5% (45 cases); Young's modulus 18% low and 21% (29 cases); index 1% high and 3% (34 cases); dielectric constant κ 3% low and 37% (76 cases); Tauc gap 13% low and 23% (31 cases, and 1 with no value). Over amorphous materials of all sorts, they were 1% high and 2% for 50 bond lengths, and 1% high and 13% for 53 coordination numbers. No formation energy or thermal conductivity was compared.", "properties": {"density": {"bar": "met", "least_change_taken_as_resolved": "12%"}, "Young's modulus": {"bar": "missed, with an error in a change of 21% (23% among films), against a bar of 11% and 64% for predicting no change", "least_change_taken_as_resolved": "26%"}, "refractive index": {"bar": "missed, with an error in a change of 4.1% among films, against a bar of 3.5% and 19% for predicting no change", "least_change_taken_as_resolved": "7%"}, "dielectric constant κ": {"bar": "missed, with an error in a change of 37% (45% among films), against a bar of 15% and 90% for predicting no change", "least_change_taken_as_resolved": "57%"}, "Tauc gap": {"bar": "missed, with an error in a change of 23%, against a bar of 9% and 39% for predicting no change", "least_change_taken_as_resolved": "26%"}, "mean bond length": {"bar": "missed, with an error in a change of 2.7% among films, against a bar of 2% and 22% for predicting no change", "least_change_taken_as_resolved": "4%"}, "mean coordination number": {"bar": "missed, with an error in a change of 13% (15% among films), against a bar of 10% and 69% for predicting no change", "least_change_taken_as_resolved": "17%"}}}, "atoms_in_the_cell": {"Al": 8, "Ca": 7, "O": 65, "Si": 23}, "density_g_per_cm3": 2.61, "youngs_modulus_gpa": 85.566, "mean_coordination": 4.474, "mean_bond_length_angstrom": 1.876, "formation_energy_ev_per_atom": -3.12, "static_dielectric_constant": 6.241, "refractive_index": 1.565, "tauc_gap_ev": 6.919, "bulk_modulus_gpa": 58.338, "shear_modulus_gpa": 34.075, "electronic_dielectric_constant": 2.417, "hse06_gap_between_levels_at_gamma_ev": 6.017, "failures": [], "structure_from_the_learned_potential": {"cubic_cell_side_angstrom": 11.202, "positions_angstrom": {"Al": [[1.849, 6.961, 0.882], [1.005, 0.727, 3.192], [10.306, 9.823, 0.476], [4.758, 2.894, 9.709], [3.611, 4.973, 5.659], [8.059, 3.416, 1.338], [5.352, 7.757, 5.807], [7.257, 5.68, 10.273]], "Ca": [[9.73, 6.785, 1.208], [8.357, 3.226, 9.093], [0.302, 9.367, 8.595], [10.212, 5.614, 7.302], [4.103, 0.078, 4.503], [7.0, 5.582, 4.336], [3.971, 6.623, 8.746]], "O": [[7.313, 5.357, 8.561], [2.579, 4.565, 4.151], [3.251, 6.679, 11.08], [9.792, 10.691, 8.397], [0.535, 10.518, 11.046], [8.019, 7.148, 10.879], [8.668, 7.509, 8.299], [8.929, 10.774, 0.568], [8.309, 1.428, 5.605], [1.057, 4.613, 8.951], [4.531, 9.973, 2.287], [2.628, 5.143, 7.092], [6.027, 7.367, 7.405], [5.113, 3.224, 0.2], [1.763, 6.736, 5.056], [7.791, 0.82, 9.712], [5.569, 6.103, 10.368], [4.376, 3.468, 6.077], [4.053, 1.361, 9.223], [8.886, 9.444, 4.227], [3.074, 10.774, 0.282], [5.961, 2.931, 8.339], [11.178, 4.906, 4.144], [4.751, 6.202, 5.292], [3.217, 0.022, 6.946], [6.712, 3.959, 2.367], [11.143, 8.306, 4.417], [6.29, 10.728, 0.412], [2.18, 2.451, 7.737], [2.321, 10.8, 2.891], [8.967, 6.125, 3.222], [2.204, 1.902, 3.931], [7.682, 1.782, 0.967], [2.249, 8.566, 1.431], [0.525, 6.257, 11.109], [7.802, 4.271, 11.053], [8.896, 3.78, 4.482], [10.986, 10.914, 3.841], [3.632, 4.165, 9.231], [1.933, 3.558, 1.806], [0.041, 3.622, 11.178], [7.352, 10.833, 7.311], [10.07, 8.553, 10.412], [7.68, 9.484, 9.54], [3.07, 8.658, 8.184], [6.954, 3.605, 6.011], [9.871, 5.159, 9.535], [8.178, 6.138, 6.191], [4.826, 5.527, 1.655], [10.381, 8.948, 2.016], [5.358, 8.1, 0.794], [1.822, 0.081, 9.05], [4.338, 9.205, 5.825], [6.641, 10.67, 4.694], [5.713, 1.311, 6.13], [1.747, 9.338, 6.003], [7.06, 9.289, 2.416], [6.614, 8.026, 4.635], [0.168, 7.565, 7.053], [1.782, 1.783, 11.009], [4.314, 3.128, 2.775], [1.38, 6.259, 2.395], [9.604, 3.962, 2.017], [9.412, 3.396, 7.09], [0.25, 1.594, 1.888]], "Si": [[3.128, 9.537, 6.873], [5.256, 3.912, 1.648], [7.09, 0.429, 5.951], [10.377, 9.461, 3.587], [2.379, 4.007, 8.236], [8.609, 8.189, 9.78], [1.81, 0.201, 10.693], [2.87, 1.037, 8.212], [1.346, 5.722, 3.862], [2.747, 3.2, 3.153], [4.762, 6.624, 0.449], [5.843, 9.528, 1.392], [8.249, 10.771, 8.686], [5.693, 2.869, 6.735], [9.699, 4.715, 3.434], [2.971, 9.951, 1.687], [7.324, 9.314, 4.003], [0.079, 4.942, 10.223], [7.478, 6.607, 7.533], [7.663, 0.423, 0.154], [0.865, 7.989, 5.693], [8.5, 3.04, 5.85], [0.923, 2.642, 0.893]]}}, "structure_relaxed_by_dft": {"cubic_cell_side_angstrom": 11.156, "positions_angstrom": {"Al": [[1.817, 6.939, 0.888], [0.98, 0.735, 3.187], [10.278, 9.763, 0.477], [4.768, 2.879, 9.665], [3.58, 4.965, 5.63], [8.066, 3.42, 1.363], [5.32, 7.721, 5.767], [7.225, 5.653, 10.227]], "Ca": [[9.67, 6.714, 1.213], [8.38, 3.206, 9.088], [0.297, 9.348, 8.527], [10.18, 5.582, 7.24], [4.099, 0.102, 4.462], [6.935, 5.552, 4.309], [3.966, 6.608, 8.707]], "O": [[7.274, 5.319, 8.518], [2.561, 4.566, 4.126], [3.217, 6.647, 11.041], [9.726, 10.648, 8.351], [0.553, 10.47, 11.023], [7.987, 7.117, 10.831], [8.628, 7.476, 8.245], [8.894, 10.703, 0.553], [8.27, 1.404, 5.578], [1.062, 4.592, 8.923], [4.523, 9.925, 2.307], [2.596, 5.143, 7.054], [5.995, 7.329, 7.361], [5.107, 3.196, 0.207], [1.826, 6.75, 5.041], [7.748, 0.825, 9.679], [5.537, 6.059, 10.331], [4.339, 3.466, 6.066], [4.047, 1.359, 9.177], [8.856, 9.382, 4.244], [3.097, 10.701, 0.264], [5.969, 2.901, 8.295], [11.12, 4.954, 4.221], [4.733, 6.168, 5.24], [3.224, 0.037, 6.897], [6.697, 3.929, 2.383], [11.106, 8.234, 4.396], [6.256, 10.713, 0.431], [2.157, 2.444, 7.692], [2.319, 10.802, 2.863], [8.902, 6.129, 3.243], [2.142, 1.925, 3.937], [7.711, 1.785, 0.988], [2.238, 8.523, 1.47], [0.509, 6.224, 11.062], [7.796, 4.273, 11.037], [8.886, 3.726, 4.445], [10.943, 10.848, 3.837], [3.647, 4.149, 9.171], [1.905, 3.564, 1.789], [11.155, 3.582, 11.102], [7.279, 10.774, 7.28], [10.043, 8.519, 10.347], [7.622, 9.434, 9.504], [3.06, 8.622, 8.14], [6.917, 3.588, 5.948], [9.818, 5.148, 9.464], [8.152, 6.086, 6.147], [4.804, 5.497, 1.67], [10.334, 8.883, 2.01], [5.329, 8.067, 0.785], [1.818, 0.078, 9.001], [4.313, 9.165, 5.771], [6.605, 10.612, 4.653], [5.672, 1.307, 6.072], [1.723, 9.337, 5.984], [7.056, 9.226, 2.39], [6.589, 7.97, 4.608], [0.178, 7.529, 7.031], [1.792, 1.773, 10.977], [4.284, 3.098, 2.776], [1.316, 6.23, 2.388], [9.611, 4.02, 2.016], [9.369, 3.37, 7.068], [0.216, 1.594, 1.885]], "Si": [[3.122, 9.514, 6.834], [5.24, 3.88, 1.658], [7.042, 0.413, 5.914], [10.334, 9.395, 3.578], [2.377, 3.996, 8.193], [8.578, 8.153, 9.728], [1.828, 0.192, 10.645], [2.866, 1.038, 8.164], [1.343, 5.735, 3.871], [2.713, 3.198, 3.14], [4.73, 6.59, 0.455], [5.823, 9.488, 1.389], [8.182, 10.724, 8.649], [5.666, 2.858, 6.697], [9.668, 4.736, 3.461], [2.969, 9.911, 1.69], [7.3, 9.255, 3.98], [0.064, 4.92, 10.17], [7.446, 6.563, 7.486], [7.642, 0.43, 0.167], [0.88, 7.965, 5.676], [8.463, 3.015, 5.82], [0.899, 2.631, 0.882]]}}, "run_times": ["melt and quench on the learned potential PET-MAD-S 1.6 (with VASP's single points, to correct its pressure), 6 runs (100 to 103 atoms): 8,034 to 9,471 s each on 4 vCPUs (AMD EPYC).", "r²SCAN+rVV10 relaxation in VASP, 6 runs (100 to 103 atoms): 300 to 933 s each on 16 vCPUs (AMD EPYC, Intel Xeon).", "r²SCAN response to a field in VASP, 4 runs (100 to 103 atoms): 1,012 to 2,782 s each on 16 vCPUs (AMD EPYC, Intel Xeon).", "r²SCAN+rVV10 force constants in VASP, 4 runs (100 to 103 atoms): 417 to 957 s each on 16 vCPUs (AMD EPYC, Intel Xeon).", "r²SCAN+rVV10 elastic constants in VASP, 6 runs (100 to 103 atoms): 834 to 1,342 s each on 16 vCPUs (AMD EPYC).", "HSE06 levels in VASP, 4 runs (100 to 103 atoms): 124 to 189 s each on 16 vCPUs (AMD EPYC, Intel Xeon).", "r²SCAN optical spectrum in VASP, 4 runs (100 to 103 atoms): 359 to 600 s each on 16 vCPUs (AMD EPYC, Intel Xeon).", "r²SCAN response to a field in VASP (again, by damped steps, as the Born charges had missed their sum rule), 2 runs (100 atoms): 1,764 to 2,499 s each on 16 vCPUs (AMD EPYC)."]}